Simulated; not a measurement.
{"property": "migration barrier of a dopant or an impurity", "host": "LaAlO3", "host_structure": "rhombohedral", "guest": "Mn", "defect": "interstitial Mn", "charge": 0, "unpaired_electrons": 1, "choice_of_charge": "A rough first look in r²SCAN tried the charges +3, +2, +1 and 0. This one was taken as the lowest of those over part of the gap. It needn't be the stable one at a given Fermi level.", "definition": "The highest point of the lowest path that was found on which the guest can travel without end in at least one direction, counted from the defect's lowest form (a form is a relaxed local minimum), at a fixed charge and spin. As for diffusion in equilibrium, the path needn't pass through that form, though a guest that starts there has to get out of it first. The guest may take a host atom's site while that atom stays beside it (within 3.3 Å for the lowest form, unless the path has a lower one, and about 4.7 Å on the way, or 0.3 Å more in the larger cell). It leaves out the energy to form the defect, and any trapping at others.", "method": "Plane-wave PAW DFT in our DFT code, on the host's r²SCAN lattice, with the supercell fixed and all atoms free. Forms were relaxed from many starts and joined by climbing-image elastic bands, in r²SCAN at 420 eV, in 80 sites with one mean-value k-point. The search then went on from its low forms and hops in 270 sites with the Γ point. In all it took 146 relaxations and 113 bands in r²SCAN. r²SCAN's barrier is from single points on the deciding structures, at 520 eV with one mean-value k-point. HSE06's adds to each of those the change from r²SCAN to HSE06 in the 80-site cell, where both relaxed the forms and the bands. HSE06 had no search of its own. The number of unpaired electrons was held, and a path on which it changes could be lower. There is no zero-point, thermal, spin–orbit or added dispersion term.", "known_errors": "Against measured barriers of interstitials, r²SCAN missed 13 in covalent semiconductors, mostly silicon, by 0.11 eV on average (at worst 0.75 too low); 5 of H, Li and He in TiO₂, SnO₂ and In₂O₃ by 0.42 eV on average (at worst 1.15 too low); and 10 loosely measured ones, most in nitrides, by 0.43 eV on average (at worst 1.15 too low). HSE06 did about as well. None was of a halogen or in HfO₂, ZrO₂ or Al₂O₃, and a measured barrier can include trapping or be along a harder direction. The search can miss a lower form or path. A second one, with other random starts and twice the effort, moved 3 of 97 barriers by over 0.1 eV. VASP, on the same structures, came within 0.02 eV of 18 r²SCAN barriers of closed-shell defects in hosts with a gap, on average, and 0.11 at worst.", "migration_barrier_eV": {"r2SCAN": 2.15, "HSE06": 2.12}, "r2SCAN_barrier_is_for_travel": "along [1 2 -1]", "directions": {"about": "These are r²SCAN's as relaxed, and those by extent count from form A. Directions and planes are in the conventional cell, and stand for their equivalents, which together may span more dimensions than one path does. All but the lowest had a lighter search, and so are upper bounds.", "r2SCAN_barriers_by_extent_of_travel_eV": {"along [1 2 -1]": 2.15, "in all three dimensions": 2.26}}, "path": {"about": "Structures and energies here are r²SCAN's as relaxed, before the final single points, and energies count from form A. A letter stands for all of a form's copies by symmetry, and a hop may be taken either way. Up to five of the lowest forms are listed, with those on the path. Other atoms than those named may lie well off their sites.", "forms": {"A": {"r2SCAN_energy_eV": 0.0, "is": "Mn between the sites. Nearest to the guest are 4 O at 1.97 to 1.98 Å and 2 La at 2.27 to 2.28 Å."}, "B": {"r2SCAN_energy_eV": 2.08, "is": "Mn between the sites. Nearest to the guest are 4 O at 1.88 to 2.16 Å, 1 La at 2.07 Å and 1 Al at 2.30 Å."}, "C": {"r2SCAN_energy_eV": 2.12, "is": "Mn between the sites. Nearest to the guest are 4 O at 1.87 to 2.18 Å, 1 La at 2.09 Å and 1 Al at 2.28 Å."}, "D": {"r2SCAN_energy_eV": 2.13, "is": "Mn between the sites. Nearest to the guest are 4 O at 1.87 to 2.16 Å, 1 La at 2.08 Å and 1 Al at 2.29 Å."}, "E": {"r2SCAN_energy_eV": 2.13, "is": "Mn between the sites. Nearest to the guest are 4 O at 1.85 to 2.31 Å, 1 La at 2.10 Å and 1 Al at 2.23 Å."}}, "hops": [{"hop": 1, "between": ["A", "B"], "largest_moves": "Mn by 1.1 Å", "r2SCAN_energies_along_it_eV": [0.0, 0.04, 0.55, 2.1, 2.08]}, {"hop": 2, "between": ["B", "B"], "largest_moves": "Mn by 0.8 Å and O by 0.8 Å", "r2SCAN_energies_along_it_eV": [2.08, 2.1, 2.15, 2.1, 2.08], "is_the_highest": true}], "a_sequence_of_hops_that_repeats": [1, 2, 1], "at_the_highest_saddle": "Nearest to the guest are 1 O at 1.90 Å, 1 La at 2.02 Å and 4 O at 2.12 to 2.29 Å."}, "r2SCAN_as_relaxed_by_sites_in_the_supercell_eV": {"80": 2.23, "270": 2.15, "80, for the larger cell's form and saddle": 2.3}, "structures": {"about": "The cells are the host's r²SCAN ones. The atoms are those within 4.5 Å of the guest, in Å from it, as r²SCAN relaxed them. The saddle needn't lie beside the lowest form.", "space_group": "R-3c (167)", "conventional_cell_ang": [[5.368, 0.0, 0.0], [-2.684, 4.649, 0.0], [0.0, 0.0, 13.11]], "supercell_ang": [[-8.052, -4.649, 13.11], [-8.052, 4.649, -13.11], [0.0, -9.297, -13.11]], "lowest_form": ["Mn 0.00 0.00 0.00", "O -0.08 -1.56 -1.20", "O 0.08 1.56 1.20", "O -1.48 -0.76 1.07", "O 1.47 0.76 -1.08", "La 1.61 -0.94 1.31", "La -1.61 0.94 -1.31", "Al 1.36 -0.79 -2.23", "Al -1.37 0.79 2.22", "Al 1.36 2.37 0.00", "Al -1.36 -2.37 0.00", "O 0.07 -3.00 1.10", "O -0.08 3.01 -1.11", "O -0.08 -0.15 3.31", "O 0.08 0.15 -3.31", "O 2.63 -1.71 -1.11", "O -2.63 1.71 1.11", "O 2.78 1.69 1.10", "O -2.79 -1.69 -1.11", "La 1.34 -3.87 -1.08", "La -1.34 -2.33 3.28", "La 1.33 2.33 -3.28", "La -1.34 3.87 1.08", "La 1.35 2.31 3.29", "O 1.24 -2.28 -3.36", "O -1.25 2.28 3.36", "O 4.05 -0.73 1.04", "La 4.03 0.76 -1.09", "La -1.35 -2.31 -3.29", "O 2.66 0.09 3.31", "O -4.05 0.73 -1.04", "O -2.66 -0.09 -3.31", "O -1.26 -3.93 -1.03", "O 1.26 3.93 1.03", "La -4.04 -0.76 1.09", "O 2.77 -0.07 -3.22", "O -2.78 0.07 3.22", "O 2.60 3.17 -1.15", "O -2.60 -3.17 1.15", "O 1.46 -2.40 3.39", "O -1.46 2.40 -3.39", "O 2.81 -3.20 1.17", "O -2.81 3.20 -1.16"], "highest_saddle": ["Mn 0.00 0.00 0.00", "O -0.95 -1.65 0.00", "La 1.01 1.75 0.00", "O -1.85 1.03 0.06", "O 1.82 -1.08 -0.06", "O 0.49 -0.43 2.19", "O -0.62 0.21 -2.19", "Al 0.69 -2.08 1.16", "Al -2.15 -0.44 -1.16", "La -2.01 -0.39 2.18", "La 0.67 -1.94 -2.19", "O -0.56 2.18 2.23", "O 2.16 0.61 -2.23", "Al -1.97 2.71 1.10", "Al 3.33 -0.35 -1.10", "Al 0.67 1.18 3.27", "Al 0.69 1.18 -3.27", "O 2.17 1.89 2.25", "O 0.55 2.82 -2.26", "O 0.88 -3.59 0.09", "O -3.55 -1.03 -0.09", "O 3.52 1.21 0.04", "O -0.71 3.66 -0.04", "O -0.52 -2.90 2.29", "O -2.26 -1.90 -2.29", "O 2.15 -2.55 2.19", "O -3.28 0.59 -2.19", "La 3.35 -0.36 2.18", "La -1.98 2.72 -2.19", "La -2.08 -3.60 0.00", "O 2.13 3.69 0.00", "O -3.24 1.85 2.22", "O 3.22 -1.88 -2.22", "O -0.76 0.54 4.35", "O 0.84 -0.39 -4.35"]}, "warnings_in_any_run_including_those_set_aside": {"cutoff_below_recommended": "The cutoff of 420 eV is below the recommended 500 eV.", "changed_orbitals": "An atom's p, d or f electrons moved to other orbitals or atoms between two SCF runs.", "changed_spin": "The magnetic moment of an atom or the cell changed by 0.8 Bohr magnetons between two SCF runs.", "neb_electronic_states": "The barrier may be based on energies from two different electronic states.", "neb_end_point": "The last end point has a residual force of 0.0542 eV/Å, so the barrier from this end point is underestimated.", "band_order_not_read": "Two electronic states cross at the path's highest point.", "barrier_in_doubt": "The path is highest at an end point, so it has no barrier, to the accuracy of force_tolerance."}, "run_times": ["a first look at one charge, with several r²SCAN relaxations side by side, in our DFT code (81 atoms): 485 s on 16 vCPUs (AMD EPYC).", "a stretch of the search, which is many r²SCAN relaxations and elastic bands, in our DFT code, 8 runs (81 to 271 atoms): 2,218 to 16,567 s each on 16 vCPUs (AMD EPYC).", "a stretch of the search, which is many r²SCAN relaxations and elastic bands, in our DFT code, 5 runs (81 to 271 atoms): 5,342 to 15,402 s each on 32 vCPUs (AMD EPYC).", "r²SCAN single point, in our DFT code, 2 runs (81 atoms): 27 to 29 s each on 16 vCPUs (AMD EPYC, Intel Xeon).", "r²SCAN single point, at the higher cutoff and on the finer mesh, in our DFT code, 3 runs (271 atoms): 246 to 379 s each on 16 vCPUs (AMD EPYC).", "relaxations in r²SCAN and then in HSE06, in our DFT code (81 atoms): 184 s on 16 vCPUs (AMD EPYC).", "elastic bands in r²SCAN and then in HSE06, with their ends' relaxations, in our DFT code, 2 runs (81 atoms): 1,545 to 1,625 s each on 16 vCPUs (AMD EPYC).", "HSE06 single point, in our DFT code (81 atoms): 117 s on 16 vCPUs (AMD EPYC)."]}